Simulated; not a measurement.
{"formula": "Mg2PtAg", "space_group": "Pmmm", "property": "Bader charges", "method": {"name": "r²SCAN, with Bader's analysis of the density", "program": "our DFT code", "known_error": "In our tests on over 100 crystals, our DFT code's and VASP's mean charges of an element differed by 0.01 e in the median, and by about 0.3 e at most, in perchlorates, where our DFT code's match a calculation with all the electrons."}, "notes": ["A Bader charge is not an oxidation state: in a salt it's usually smaller, and in an alloy it also counts how the atoms share the space.", "Our own script averages the atoms' charges, and gives any maximum of the density on a bond between two like atoms of a non-metal or metalloid to those atoms.", "Electrons between the atoms, as in an electride, count as an atom's unless the density has a maximum there.", "The values leave out spin–orbit coupling."], "values": {"mean_charges_e": {"Mg": 1.6, "Pt": -2.01, "Ag": -1.19}, "mean_basin_volumes_Å3": {"Mg": 5.6, "Pt": 28.9, "Ag": 27.0}}, "structure": {"cell": {"a": 3.069, "b": 3.229, "c": 6.769}, "sites": [["Mg", "2q", 0, 0, 0.2302], ["Pt", "1f", 0.5, 0.5, 0], ["Ag", "1h", 0.5, 0.5, 0.5]], "relaxed_in": "r²SCAN", "starting_structure": "a calculated one from the Alexandria database"}, "ground_state": {"method": "r²SCAN", "program": "our DFT code", "energy_above_hull_meV_per_atom": 25, "magnetic_order": "none"}, "notes_on_the_results": {"notes": ["The remaining notes are on the crystal's structure and ground state.", "The crystal lies 25 meV per atom above another structure of this formula, one from the Materials Project in space group Fm-3m."]}, "run_times": {"this_property": ["Our DFT code, r²SCAN single point with Bader charges (4 atoms, 3,136 k-points): 30 s on 4 vCPUs (AMD EPYC)."]}}